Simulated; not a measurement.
{"formula": "Ba3Sr2Au4", "space_group": "C2/m", "property": "relaxed structure and formation energy", "method": {"name": "r²SCAN", "program": "our DFT code", "known_error": "On alloys and other crystals with few anions or none in our tests, it missed measured formation enthalpies by 0.05 eV per atom and volumes by 1.5% on average. Its competing phases and elements may have used any of our builds. Put on one zero, their energies agreed within 0.13 meV per atom in nine of ten, but about one magnetic run in fifty ended in another state."}, "notes": ["The values with spin–orbit coupling rest on a further run, with no atom moved. All the others leave it out. In our tests on six compounds, our DFT code and VASP differed by 0.01 eV per atom on average in the coupling's effect on the formation energy.", "The hull is built from a list of measured and predicted phases of these elements, in the same method. Most of those were relaxed by a learned potential and then loosely by DFT, which in a few left the potential's cell as it was.", "In our tests the cohesive energies of 22 transition metals missed by 0.4 eV per atom on average, and a compound carries its elements' errors in proportion.", "The states at the Fermi level are averaged over about 0.1 eV.", "A label such as Ba1 counts that element's sites, in the structure's order.", "The formation energy is relative to bcc Ba, fcc Sr (ferromagnetic in r²SCAN, unlike the real metal; the moments lower that metal by about 8 meV per Sr atom) and fcc Au.", "Our list of phases has no other structure of this formula, so none was compared."], "values": {"formation_energy_eV_per_atom": -0.691, "energy_above_hull_meV_per_atom": 48, "cohesive_energy_eV_per_atom": 3.29, "band_gap_eV": 0.0, "states_at_fermi_level_per_eV_per_atom": 0.64, "unenhanced_sommerfeld_coefficient_mJ_per_K2_per_mol_of_atoms": 1.5, "density_g_per_cm3": 6.48, "volume_Å3_per_atom": 39.13, "magnetic_order": "none", "formation_energy_with_spin_orbit_eV_per_atom": -0.679, "band_gap_with_spin_orbit_eV": 0.0, "states_at_fermi_level_with_spin_orbit_per_eV_per_atom": 0.62, "dimensions_of_bonding": 3, "is_polar": false, "nearest_neighbours_Å": {"Sr–Au": 3.11, "Ba–Au": 3.29}, "neighbours": {"Ba1": "6 Au (2 at 3.30 and 4 at 3.31 Å) [octahedron]", "Ba2": "5 Au (2 at 3.29, 2 at 3.31 and 1 at 3.35 Å) [square pyramid]", "Sr": "4 Au (1 at 3.11, 2 at 3.16 and 1 at 3.18 Å)", "Au1": "3 Sr (1 at 3.11 and 2 at 3.16 Å) and 3 Ba (1 at 3.30 and 2 at 3.31 Å)", "Au2": "1 Sr at 3.18 Å and 5 Ba (2 at 3.29, 2 at 3.31 and 1 at 3.35 Å)"}, "lowest_mixture_of_other_formulas": [{"formula": "Ba2Sr3Au4", "space_group": "P2_1/c", "share_of_atoms": 0.667, "formation_energy_eV_per_atom": -0.75, "structure_is_from": "Alexandria"}, {"formula": "Ba3Au2", "space_group": "R-3", "share_of_atoms": 0.185, "formation_energy_eV_per_atom": -0.657, "structure_is_from": "the Materials Project"}, {"formula": "BaAu", "space_group": "Pnma", "share_of_atoms": 0.148, "formation_energy_eV_per_atom": -0.789, "structure_is_from": "the Materials Project"}], "energy_above_that_mixture_meV_per_atom": 48}, "structure": {"cell": {"a": 15.47, "b": 4.664, "c": 11.393, "beta": 121.04}, "sites": [["Ba", "2a", 0, 0, 0], ["Ba", "4i", 0.1959, 0, 0.7954], ["Sr", "4i", 0.3879, 0, 0.6074], ["Au", "4i", 0.206, 0, 0.307], ["Au", "4i", 0.4045, 0, 0.1074]], "relaxed_in": "r²SCAN", "before_relaxation": {"source": "a calculated one from the Alexandria database", "space_group": "C2/m", "cell": {"a": 15.608, "b": 4.716, "c": 11.478, "beta": 121.1}, "sites": [["Ba", "2a", 0, 0, 0], ["Ba", "4i", 0.1955, 0, 0.794], ["Sr", "4i", 0.3883, 0, 0.6087], ["Au", "4i", 0.2064, 0, 0.3086], ["Au", "4i", 0.4039, 0, 0.107]]}}, "notes_on_the_results": {"notes": ["DFT reaches this structure both by itself and after a learned potential has taken the relaxation's first steps. No distortion of lower symmetry was looked for, except any that an order of spins or orbitals brings, so the crystal may be unstable against one.", "No lower state came from starting with parallel spins."]}, "run_times": {"relaxation_and_ground_state": ["The learned potential PET-MAD, first guess at the structure, which DFT may not use (9 atoms): 14 s on 4 vCPUs (AMD EPYC).", "Our DFT code, r²SCAN single point, 3 runs (9 atoms): from 16 s (108 k-points, light settings) to 26 s (30 k-points, spin-polarised) on 4 vCPUs (AMD EPYC), summing to 66 s.", "Our DFT code, r²SCAN single point, 2 runs (9 atoms, 108 k-points, spin-polarised, light settings): 11 s each on 16 vCPUs (AMD EPYC).", "Our DFT code, r²SCAN relaxation, 3 runs (9 atoms): from 9 s (48 k-points, 4 steps) to 20 s (288 k-points, 3 steps) on 16 vCPUs (AMD EPYC), summing to 44 s.", "Our DFT code, r²SCAN single point with band energies (9 atoms, 144 k-points, bands at 218 k-points): 25 s on 16 vCPUs (AMD EPYC).", "Our DFT code, r²SCAN single point with density of states (9 atoms, 81 k-points, 648-point k-mesh for the density of states): 13 s on 16 vCPUs (AMD EPYC).", "Our DFT code, r²SCAN+SOC single point with density of states (9 atoms, 81 k-points, 648-point k-mesh for the density of states): 66 s on 16 vCPUs (AMD EPYC).", "Together these used 51 vCPU-minutes."]}}